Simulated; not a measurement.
{"formula": "ScMgZn2", "space_group": "P6_3/mmc", "property": "relaxed structure and formation energy", "method": {"name": "r²SCAN", "program": "dft", "known_error": "On alloys and other crystals with few anions or none in our tests, it missed measured formation enthalpies by 0.05 eV per atom and volumes by 1.5% on average. Its competing phases and elements may have used any of our builds. Put on one zero, their energies agreed within 0.13 meV per atom in nine of ten, but about one magnetic run in fifty ended in another state."}, "notes": ["A learned potential took the relaxation's first steps, and DFT finished it. No distortion of lower symmetry was looked for, except any that an order of spins or orbitals brings, so the crystal may be unstable against one.", "The hull is built from a list of measured and predicted phases of these elements, in the same method. Most of those were relaxed by a learned potential and then loosely by DFT, which in a few left the potential's cell as it was.", "In our tests the cohesive energies of 22 transition metals missed by 0.4 eV per atom on average, and a compound carries its elements' errors in proportion.", "The states at the Fermi level are averaged over about 0.1 eV.", "The formation energy is relative to hcp Sc (ferromagnetic in r²SCAN, unlike the real metal; the moments lower that metal by about 40 meV per Sc atom), hcp Mg and hcp Zn."], "structure": {"cell": {"a": 4.547, "c": 8.066}, "sites": [["Sc", "2c", "1/3", "2/3", 0.25], ["Mg", "2a", 0, 0, 0], ["Zn", "4f", "1/3", "2/3", 0.5954]], "relaxed_in": "r²SCAN", "before_relaxation": {"source": "a calculated one from the Open Quantum Materials Database", "space_group": "P6_3/mmc", "cell": {"a": 4.563, "c": 8.119}, "sites": [["Sc", "2c", "1/3", "2/3", 0.25], ["Mg", "2a", 0, 0, 0], ["Zn", "4f", "1/3", "2/3", 0.5954]]}}, "values": {"formation_energy_eV_per_atom": -0.294, "energy_above_hull_meV_per_atom": 36, "cohesive_energy_eV_per_atom": 2.46, "band_gap_eV": 0.0, "states_at_fermi_level_per_eV_per_atom": 0.34, "unenhanced_sommerfeld_coefficient_mJ_per_K2_per_mol_of_atoms": 0.81, "density_g_per_cm3": 4.6, "volume_Å3_per_atom": 18.05, "magnetic_order": "none", "dimensions_of_bonding": 3, "is_polar": false, "nearest_neighbours_Å": {"Zn–Zn": 2.49, "Mg–Zn": 2.74, "Sc–Zn": 2.79}, "neighbours": {"Sc": "8 Zn (2 at 2.79 and 6 at 2.91 Å) and 6 Mg at 3.31 Å", "Mg": "6 Zn at 2.74 Å and 6 Sc at 3.31 Å", "Zn": "4 Zn (1 at 2.49 and 3 at 3.04 Å), 3 Mg at 2.74 Å and 4 Sc (1 at 2.79 and 3 at 2.91 Å)"}, "lowest_mixture_of_other_formulas": [{"formula": "ScZn2", "space_group": "P6/mmm", "share_of_atoms": 0.75, "formation_energy_eV_per_atom": -0.407, "structure_is_by_analogy": true}, {"formula": "Mg", "share_of_atoms": 0.25}], "energy_above_that_mixture_meV_per_atom": 11}, "notes_on_the_results": {"notes": ["The crystal lies 36 meV per atom above another structure of this formula, one from the Materials Project in space group Fm-3m. That structure has a formation energy of −0.330 eV per atom and 17.5 Å³ per atom, and is listed with 4 atoms in its primitive cell. On its own mesh of k-points, that structure's gap is zero in r²SCAN.", "No lower state came from starting with parallel or opposed spins."]}, "run_times": {"relaxation_and_ground_state": ["The learned potential PET-MAD, first guess at the structure, which DFT may not use (8 atoms): 12 s on 4 vCPUs (AMD EPYC).", "r²SCAN single point, 8 runs (8 atoms): from 7 s (320 k-points, spin-polarised, light settings) to 18 s (726 k-points) on 4 vCPUs, summing to 99 s.", "r²SCAN single point, 3 runs (16 atoms, spin-polarised, light settings): from 9 s (192 k-points) to 14 s (160 k-points) on 16 vCPUs (Intel Xeon), summing to 33 s.", "r²SCAN relaxation (8 atoms, 320 k-points, 5 steps): 19 s on 4 vCPUs (Intel Xeon).", "r²SCAN single point with band energies (8 atoms, 405 k-points, bands at 147 k-points): 14 s on 4 vCPUs (AMD EPYC).", "Together these used 18 vCPU-minutes."]}}